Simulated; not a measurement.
{"formula": "SrF2", "space_group": "Fm-3m", "property": "the optical frequencies, with the atoms that move in each", "method": {"name": "lattice dynamics at Γ, starting from the crystal as relaxed in BEEF-vdW", "program": "VASP 6.6.1", "run_in": "BEEF-vdW", "as_run": ["VASP calculated the vibrations at Γ from displacements in BEEF-vdW, for the relaxed crystal."], "in_general": "The harmonic frequencies at the zone centre of the primitive cell are calculated in the ground state's own method and magnetic order, for a metal or an insulator. They leave out the longitudinal shift, anharmonicity and the rest of the zone, so they can't show that a crystal is stable. Against 15 or more crystals' measurements, r²SCAN's and HSE06's highest frequency was typically 2 or 3% off, more if soft. Our DFT code gives the force constants, or VASP the forces on displaced atoms, from which our own scripts take them. The scripts impose the crystal's symmetry and the acoustic sum rule, and find the modes."}, "notes": ["VASP calculated the vibrations at Γ from displacements in BEEF-vdW, for the relaxed crystal."], "structure": {"cell": {"a": 5.923}, "sites": [["Sr", "4a", 0, 0, 0], ["F", "8c", 0.25, 0.25, 0.25]], "relaxed_in": "BEEF-vdW", "starting_structure": "a measured one from the Crystallography Open Database"}, "values": {"lowest_optical_vibration_at_Γ_in_cm⁻¹": 187, "highest_vibration_at_Γ_without_the_longitudinal_shift_in_cm⁻¹": 266}, "notes_on_the_results": {"notes": ["Optical vibrations at Γ in cm⁻¹, each with the element that has the largest share of its kinetic energy: 187 (×3, 70% F), 266 (×3, 100% F). In a polar crystal these are the transverse frequencies.", "Each element's frequency in cm⁻¹, if one of its atoms moved in every primitive cell, all in step, with the other atoms held, as a root mean square over sites and directions: Sr 103 and F 218. The root mean square of all the frequencies at Γ, with the three acoustic ones as zero, is 188 cm⁻¹."]}, "run_times": {"this_calculation": ["VASP, BEEF-vdW forces in one displaced cell for Γ phonons, 2 runs (3 atoms, 6×6×6 k-mesh): 46 to 56 s each on 16 vCPUs."]}}